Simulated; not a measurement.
{"formula": "Ba2Ac2S5", "space_group": "Cmce", "property": "relaxed structure and formation energy", "method": {"name": "r²SCAN+rVV10", "program": "dft", "known_error": "On compounds with a large volume per atom in our tests, it missed measured formation enthalpies by 0.06 eV per atom and volumes by 1.7% on average."}, "notes": ["A learned potential took the relaxation's first steps, and DFT finished it. No distortion of lower symmetry was looked for, except any that an order of spins or orbitals brings, so the crystal may be unstable against one.", "The values with spin–orbit coupling rest on a further run, with no atom moved. All the others leave it out.", "The hull is built from a list of measured and predicted phases of these elements, in the same method. Most of those were relaxed by a learned potential and then loosely by DFT, which in a few left the potential's cell as it was.", "A label such as S1 counts that element's sites, in the structure's order.", "The formation energy is relative to bcc Ba, fcc Ac and orthorhombic S₈.", "Our list of phases has no other structure of this formula, so none was compared.", "Actinium has no stable isotope, so this crystal is radioactive.", "The gap in r²SCAN+rVV10 is typically 20 to 30% too narrow, by our tests."], "structure": {"cell": {"a": 15.29, "b": 8.193, "c": 8.217}, "sites": [["Ba", "8d", 0.2013, 0, 0], ["Ac", "8f", 0, 0.1595, 0.34], ["S", "4a", 0, 0, 0], ["S", "16g", 0.1287, 0.1534, 0.6509]], "relaxed_in": "r²SCAN+rVV10", "before_relaxation": {"source": "a calculated one from the Alexandria database", "space_group": "Cmce", "cell": {"a": 15.429, "b": 8.242, "c": 8.275}, "sites": [["Ba", "8d", 0.2007, 0, 0], ["Ac", "8f", 0, 0.1607, 0.3387], ["S", "4a", 0, 0, 0], ["S", "16g", 0.1277, 0.1526, 0.6502]]}}, "values": {"formation_energy_eV_per_atom": -2.528, "energy_above_hull_meV_per_atom": 10, "cohesive_energy_eV_per_atom": 5.58, "band_gap_eV": 2.52, "gap_is_direct": false, "least_direct_gap_eV": 2.53, "density_g_per_cm3": 5.74, "volume_Å3_per_atom": 28.59, "magnetic_order": "none", "formation_energy_with_spin_orbit_eV_per_atom": -2.524, "band_gap_with_spin_orbit_eV": 2.44, "least_direct_gap_with_spin_orbit_eV": 2.47, "dimensions_of_bonding": 3, "is_polar": false, "nearest_neighbours_Å": {"Ac–S": 2.94, "Ba–S": 3.08}, "neighbours": {"Ba": "7 S at 3.08 to 3.32 Å", "Ac": "8 S (2 at 2.94, 2 at 3.08 and 4 at 3.23 Å) and 1 Ac at 3.71 Å", "S1": "2 Ba at 3.08 Å and 4 Ac at 3.08 Å", "S2": "3 Ac (1 at 2.94 and 2 at 3.23 Å) and 3 Ba (1 at 3.14, 1 at 3.29 and 1 at 3.32 Å)"}, "lowest_mixture_of_other_formulas": [{"formula": "BaAc2S4", "space_group": "I-42d", "share_of_atoms": 0.778, "formation_energy_eV_per_atom": -2.563, "structure_is_by_analogy": true}, {"formula": "BaS", "space_group": "Fm-3m", "share_of_atoms": 0.222, "formation_energy_eV_per_atom": -2.448, "structure_is_from": "the Materials Project"}], "energy_above_that_mixture_meV_per_atom": 10}, "notes_on_the_results": {"notes": ["Through its 7 S, Ba shares faces with 4 Ac, edges with 4 Ba and 2 Ac, and corners with 5 Ba and 6 Ac. Through its 8 S, Ac shares faces with 4 Ba and 5 Ac, edges with 2 Ba, and corners with 6 Ba and 2 Ac.", "The relaxed crystal is itself among the listed phases, one from Alexandria.", "No moments survive from a start with parallel spins.", "The band gap is indirect, from Γ to the zone-boundary point k = (1, 0, 0). The least direct gap lies at the zone-boundary point k = (1, 0, 0). Here k is in the reciprocal axes of the conventional cell."]}, "run_times": {"relaxation_and_ground_state": ["The learned potential PET-MAD, first guess at the structure, which DFT may not use (18 atoms): 13 s on 4 vCPUs (AMD EPYC).", "r²SCAN+rVV10 single point, 2 runs (18 atoms, 3×3×3 k-mesh): 62 s and 2.2 min (spin-polarised) on 4 vCPUs (Intel Xeon).", "r²SCAN+rVV10 single point (18 atoms, 90 k-points): 17 s on 16 vCPUs (AMD EPYC).", "r²SCAN+rVV10 relaxation (18 atoms, 3×3×3 k-mesh, 5 steps): 46 s on 16 vCPUs (AMD EPYC).", "r²SCAN+rVV10 single point with band energies, 2 runs (18 atoms, 3×3×3 k-mesh): 9 s (bands at 22 k-points) and 15 s (bands at 62 k-points) on 16 vCPUs (AMD EPYC).", "r²SCAN+rVV10+SOC single point with band energies (18 atoms, 3×3×3 k-mesh, bands at 11 k-points): 95 s on 16 vCPUs (AMD EPYC).", "Together these used 62 vCPU-minutes."]}}